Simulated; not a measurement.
{"formula": "BaCaZrSnO6", "space_group": "F-43m", "property": "effective masses", "method": {"name": "r²SCAN without spin–orbit coupling or phonons, as the bare bands' conductivity masses, averaged over each edge's carriers at 300 K", "program": "The DFT code and BoltzTraP2 26.3.1", "known_error": "In our tests against HSE06 with spin–orbit coupling, r²SCAN's mean masses were 8% off for the electrons of 12 semiconductors and 13% off for the holes of nine, which were mostly too light."}, "notes": ["The distance to the next band is the least at one k-point, among the states within 0.1 eV of the edge.", "The remaining notes are on the crystal's structure and ground state.", "The gap in r²SCAN is typically 20 to 30% too narrow, by our tests."], "values": {"electron_mass_mₑ": 0.41, "electron_density_of_states_mass_mₑ": 0.4, "effective_density_of_conduction_states_at_300_K_per_cm3": 6.4e+18, "conduction_bottom_at": "Γ", "distance_to_the_next_conduction_band_eV": 0.17, "hole_mass_mₑ": 2.0, "hole_density_of_states_mass_mₑ": 6.1, "effective_density_of_valence_states_at_300_K_per_cm3": 3.7e+20, "valence_top_at": "Γ", "distance_to_the_next_valence_band_eV": 0.0}, "structure": {"cell": {"a": 8.233}, "sites": [["Ba", "4a", 0, 0, 0], ["Ca", "4b", 0.5, 0.5, 0.5], ["Zr", "4c", 0.25, 0.25, 0.25], ["Sn", "4d", 0.75, 0.75, 0.75], ["O", "24g", 0.5018, 0.25, 0.25]], "relaxed_in": "r²SCAN", "starting_structure": "a calculated one from the Alexandria database"}, "ground_state": {"method": "r²SCAN", "program": "dft", "energy_above_hull_meV_per_atom": 93, "magnetic_order": "none"}, "notes_on_the_results": {"notes": ["Three bands meet at the valence top, to within 5 meV."]}, "run_times": {"this_property": ["r²SCAN single point with band energies, 4 runs (10 atoms, 4×4×4 k-mesh): from 8 s (bands at 10 k-points) to 30 s (bands at 129 k-points) on 4 vCPUs (AMD EPYC), summing to 72 s.", "r²SCAN single point with band energies, 2 runs (10 atoms, 4×4×4 k-mesh, bands at 320 k-points): 13 to 19 s each on 16 vCPUs (AMD EPYC).", "BoltzTraP2, band interpolation and Boltzmann transport (10 atoms, 10 bands, 243 irreducible k-points): 12 s on 4 vCPUs (AMD EPYC).", "Together these used 14 vCPU-minutes."]}}